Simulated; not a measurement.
{"formula": "NbCuSi", "space_group": "Pnma", "property": "optical response and colour of a metal", "method": {"name": "r²SCAN", "program": "dft", "known_error": "In our tests on 21 metals, its reflectance near 633 nm missed the measured one by 4 percentage points in the median, but by 19 to 28 in copper, TiN and AuAl₂, and in an earlier test by 38 in VN."}, "notes": ["The spectrum is that of independent particles, without local fields or spin–orbit coupling. The free electrons' damping isn't calculated, but taken as 0.1 eV. The transitions between bands are smeared by 0.1 eV, and their lifetimes, which would smooth peaks and dips, are left out.", "A reflectance is a flat surface's at normal incidence, and the colour is that of its mirror reflection in daylight. They and ε are means over polarisations. The film is free-standing and has that mean ε, and the sunlight is AM1.5G. The sphere is far smaller than the wavelength, and a value for a range is a mean over photon energy.", "r²SCAN puts the filled d bands of Cu too high, so any transitions from them begin too low, in a true metal by some tenths of an eV.", "The lowest plasmon is taken as the first energy at which ε₁ rises through zero with an ε₂ under 2, or under 5 if that zero is sharp. The strongest peak of energy loss can lie far higher. Over 8 eV ε₁ often grazes zero, so the plasmon can be many eV wide, and another zero could have counted. Its energy hasn't been tested against measurement."], "values": {"unscreened_plasma_energy_of_free_electrons_eV": 2.15, "least_unscreened_plasma_energy_over_polarisations_eV": 1.96, "polarisation_of_plasmon_and_onset": "along a", "lowest_plasmon_eV": 19.86, "interband_onset_eV": null, "reflectance_percent": {"450 nm": 49, "550 nm": 50, "633 nm": 49, "650 nm": 49}, "permittivity_at_633_nm": {"ε1": 7.7, "ε2": 20}, "interband_ε2": {"0.5 eV": 75, "0.75 eV": 47, "1 eV": 33, "1.25 eV": 28, "1.5 eV": 22, "2 eV": 20, "3 eV": 15, "5 eV": 12}, "colour_CIELAB": {"L*": 76, "a*": 0, "b*": 1, "C*": 1}, "sunlight_absorbed_by_an_opaque_piece_percent": 47, "daylight_through_a_10_nm_film_percent": 23, "width_of_hyperbolic_range_eV": 0.0, "absorption_of_a_small_sphere_in_water_um2_per_um3": {"400 to 700 nm": 12, "700 to 1350 nm": 5.3}, "mean_interband_ε2_from_800_to_2500_nm": 38}, "structure": {"cell": {"a": 6.27, "b": 3.686, "c": 7.231}, "sites": [["Nb", "4c", 0.0156, 0.25, 0.1697], ["Cu", "4c", 0.1562, 0.25, 0.571], ["Si", "4c", 0.2813, 0.25, 0.8803]], "relaxed_in": "r²SCAN", "starting_structure": "a calculated one from the Alexandria database"}, "ground_state": {"method": "r²SCAN", "program": "dft", "energy_above_hull_meV_per_atom": 23, "magnetic_order": "none"}, "notes_on_the_results": {"notes": ["The free electrons' plasma energy is 2.15 eV (2.3 along a, 2.0 along b and 2.1 along c). The plasmon is given for light polarised along a, where the crystal conducts best. That polarisation's ε₁ first rises through zero at 0.22 eV, but with an ε₂ of 162 that is too damped to count as a plasmon. The lowest zero that is sharp, or has little loss, is the plasmon at 19.86 eV.", "For light polarised along a, the ε₂ of the transitions between bands is already over 1 at 0.3 eV, the lowest energy that is looked at, so no onset is given. A clear window, in which it stays under 1 just above the plasmon, is looked for only where the plasmon lies under 5 eV.", "At 633 nm, depending on the polarisation, it reflects 51% along a, 48% along b and 50% along c, a contrast of 3 points.", "The absorption of a small sphere of it in water has no strong, clear peak between 0.5 and 5 eV, but rises to 39 μm² per μm³ by 5 eV. The sphere's plasmon needs ε₁ near −3.5 and a small ε₂.", "From 5.52 eV to 6.18 eV, ε₁ is negative for one polarisation and positive for another, and that is the widest of several such stretches. But to count as hyperbolic it has to be larger in size than ε₂ in both, and no such range is 0.05 eV wide. Within that stretch it comes nearest at 5.64 eV, where ε is 1.5 + 11i along a, 0.44 + 12i along b and −1.6 + 12i along c.", "The remaining notes are on the crystal's structure and ground state.", "The crystal lies 23 meV per atom above another structure of this formula, one from OQMD in space group P4/nmm."]}, "run_times": {"this_property": ["r²SCAN single point with independent-particle optics (12 atoms, 360 k-points, 180-point k-mesh for the optics, 145 bands, k·p interpolation between the k-points): 3.6 min on 4 vCPUs (Intel Xeon)."]}}